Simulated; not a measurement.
{"formula": "Ag7AsS6", "space_group": "P2_13", "property": "an insulator's band gap by Slater's half-occupation idea, a semilocal stand-in for GW", "method": {"name": "the DFT-1/2 method, starting from the crystal as relaxed in r²SCAN", "program": "VASP 6.6.1; Quantum ESPRESSO 7.5 for the free atoms' tabulated potentials", "run_in": "PBEsol-1/2", "in_general": "Ferreira, Marques and Teles's method (2008) adds to PBEsol the change in an atom's potential on losing half an electron, cut off to give the widest gap. It is self-consistent, without spin–orbit coupling. Against Tran and Blaha's measured gaps (2017), ours average 0.3 eV too wide for 32 semiconductors (at worst 1.0), and too narrow for five wide-gap oxides (0.5), seven wide-gap halides (1.0), and copper(I) oxide and halides (0.9). Quantum ESPRESSO's atomic code gives that change in the potential, and VASP the levels. Our own scripts trim the change, add it to the PAW data, choose the shells and radii, and find the band edges.", "caveats": ["Its base functional and its rule for d shells were kept here partly because the alternatives overshot measured gaps further, and this crystal may have been among those compared."]}, "notes": ["In plain PBEsol, the valence top's projection on the atoms' orbitals is 48% Ag d and 48% S p. Half an electron was taken from each of Ag 4d and S 3p."], "caution": "Some of these results are doubtful; see the notes after them.", "values": {"band_gap_in_PBEsol-1/2_in_eV": 1.26, "excess_of_the_least_direct_gap_over_the_band_gap_in_PBEsol-1/2_in_eV": 0.01}, "structure": {"cell": {"a": 10.51}, "sites": [["Ag", "4a", 0.349, 0.349, 0.349], ["Ag", "12b", 0.0126, 0.2792, 0.0097], ["Ag", "12b", 0.0742, 0.8998, 0.7353], ["As", "4a", 0.7482, 0.7482, 0.7482], ["S", "4a", 0.217, 0.217, 0.217], ["S", "4a", 0.4819, 0.4819, 0.4819], ["S", "4a", 0.8691, 0.8691, 0.8691], ["S", "12b", 0.1294, 0.1219, 0.8631]], "relaxed_in": "r²SCAN", "starting_structure": "a measured one from the Crystallography Open Database"}, "notes_on_the_results": {"notes": ["Band gap in PBEsol-1/2, by VASP, on the structure that r²SCAN gave: 1.26 eV, indirect, from a point near k = (0.39, 0.39, 0.39) to Γ. The least direct gap is 1.27 eV, at Γ. Here k is in the reciprocal axes of the conventional cell.", "The radii were scanned on a coarser k-mesh, where plain PBEsol gives a gap of 0.51 eV. Each shell was scanned with the other kept shells corrected. With Ag 4d's potential cut off at 1.53, 1.78 and 2.09 Å, the gap is 1.24, 1.27 and 1.24 eV, against 0.62 without it, so 1.77 Å was taken, at the peak of a curve through those. With S 3p's potential cut off at 1.53, 1.79 and 2.10 Å, the gap is 1.16, 1.27 and 1.16 eV, against 0.61 without it, so 1.79 Å was taken.", "With the correction, the projection is 52% S p and 44% Ag d at the valence top, and 34% S p, 23% S s, 20% As s, 11% Ag d and 11% Ag s at the conduction bottom. Both edges have much S p in them. The correction lowers all of a shell's orbitals alike, so the method is unreliable for such a gap.", "Band gap in r²SCAN itself, by our DFT code in the ground state: 0.83 eV, direct, at Γ."], "on_the_method": {"caveats": ["With the correction, the projection is 52% S p and 44% Ag d at the valence top, and 34% S p, 23% S s, 20% As s, 11% Ag d and 11% Ag s at the conduction bottom. Both edges have much S p in them. The correction lowers all of a shell's orbitals alike, so the method is unreliable for such a gap."]}}, "run_times": {"this_calculation": ["VASP, PBEsol-1/2 ground state and band-edge search, with the coarser runs that choose the correction (56 atoms, 3×3×3 k-mesh): 80 min on 60 vCPUs (Intel Xeon)."]}}